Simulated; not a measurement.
{"formula": "Ti2Co2RhIrSi2", "space_group": "P-4m2", "property": "magnetic ground state among collinear orders", "method": {"name": "r²SCAN", "program": "our DFT code", "known_error": "On metals of V to Ni other than oxides and halides in our tests, it told rightly whether a magnet has a net moment or is an antiferromagnet in 82 of 96, made strong magnets' net moments 14% too large on average, and gave moments to 13 of 22 that have no magnetic order. Its competing phases and elements may have used any of our builds. Put on one zero, their energies agreed within 0.13 meV per atom in nine of ten, but about one magnetic run in fifty ended in another state."}, "notes": ["The moments are spins alone, and a site's is that within a sphere whose radius is about 0.4 of its atom's shortest bond.", "A label such as Co1 counts that element's sites, in the structure's order.", "The values with spin–orbit coupling rest on a further run, with no atom moved and the spins started along c. All the others leave it out.", "The polarisation is averaged over about 0.1 eV.", "r²SCAN puts the magnetic metals Cr, Fe and Co too low in energy beside many of their compounds, so one that has been made can seem unstable, most of all where that element is among its competing phases.", "The ground state's two gaps alone don't show whether spin–orbit coupling has inverted the bands.", "r²SCAN can give a metal moments that are too large, or that the real one lacks, and can choose the wrong order."], "caution": "Some of these results are doubtful; see the notes after them.", "values": {"magnetic_order": "ferromagnetic", "kind_of_order_is_decided_in_this_method": true, "net_moment_μB_per_formula_unit": 4.0, "magnetisation_T": 0.45, "site_moments_μB": {"Ti": 0.11, "Co1": 1.62, "Co2": 1.64, "Rh": 0.3, "Ir": 0.23, "Si": 0.04}, "spin_polarisation_at_fermi_level_percent": 100, "whole_band_gap_of_the_insulating_spin_eV": 1.05, "with_spin_orbit": {"sizes_of_spin_moments_μB": {"Co": 1.63, "Rh": 0.3, "Ir": 0.23}, "net_spin_moment_μB_per_formula_unit": 3.99}, "without_it_on_the_same_k_points": {"sizes_of_spin_moments_μB": {"Co": 1.63, "Rh": 0.3, "Ir": 0.23}, "net_spin_moment_μB_per_formula_unit": 4.0}, "list_of_orders": [{"order": "parallel spins", "energy_meV_per_magnetic_atom": 0}, {"order": "spins opposed in 1/4 of the Co1–Co1 pairs at 4.19 Å, 1/4 of the Co1–Co2 pairs at 4.19 Å and 1/4 of the Co2–Co2 pairs at 4.19 Å", "energy_meV_per_magnetic_atom": 19.3}, {"order": "spins opposed in none of the Co1–Co1 pairs at 4.19 Å, half of the Co1–Co2 pairs at 4.19 Å and none of the Co2–Co2 pairs at 4.19 Å", "energy_meV_per_magnetic_atom": 26}, {"order": "spins opposed in all of the Co1–Co1 pairs at 4.19 Å, half of the Co1–Co2 pairs at 4.19 Å and none of the Co2–Co2 pairs at 4.19 Å", "energy_meV_per_magnetic_atom": 34}]}, "structure": {"cell": {"a": 4.186, "c": 5.919}, "sites": [["Ti", "2g", 0, 0.5, 0.2482], ["Co", "1a", 0, 0, 0], ["Co", "1c", 0.5, 0.5, 0.5], ["Rh", "1b", 0.5, 0.5, 0], ["Ir", "1d", 0, 0, 0.5], ["Si", "2g", 0, 0.5, 0.7509]], "relaxed_in": "r²SCAN", "starting_structure": "a calculated one from the Open Quantum Materials Database"}, "ground_state": {"method": "r²SCAN", "program": "our DFT code", "energy_above_hull_meV_per_atom": 44}, "repeats": [{"of": "relaxation and ground state", "report": ["VASP relaxed Ti₂Co₂RhIrSi₂ again in r²SCAN, from our DFT code's structure but with its own starting spins, with VASP's own PAW files and energies of the elements. Our DFT code's values are in brackets.", "It has space group P-4m2, with a = 4.185 Å (4.186 Å), c = 5.919 Å (5.919 Å), and no atom shifted by more than 0.001 Å within the cell.", "Formation energy: −0.789 eV per atom (−0.787).", "Volume: 12.96 Å³ per atom (12.97).", "Gap: 0.05 eV (0.00).", "Net moment: 4.00 μB per formula unit (4.00).", "Largest site moment: 1.64 μB (1.64).", "Magnetism: ferromagnetic, with a net moment of 4.00 μB per formula unit (μ₀M = 0.450 T). The moments within atomic spheres, whose radii are about 0.4 of each atom's shortest bond and so grow with it, are Ti 0.11, Co1 1.62, Co2 1.64, Rh 0.30, Ir 0.23, Si 0.04 μB.", "This is the lowest state found from 11 collinear starts. On the structure relaxed from parallel spins, rougher runs with fewer k-points give the states these energies in meV per Co, by the share of pairs that are opposed: parallel, 0; 1/4 of Co1–Co1 at 4.19 Å, 1/4 of Co1–Co2 at 4.19 Å and 1/4 of Co2–Co2 at 4.19 Å, +18.9; none of Co1–Co1 at 4.19 Å, half of Co1–Co2 at 4.19 Å and none of Co2–Co2 at 4.19 Å, +26; all of Co1–Co1 at 4.19 Å, half of Co1–Co2 at 4.19 Å and none of Co2–Co2 at 4.19 Å, +34. With each relaxed and with the full k-points, the best other state of short period (half of Co1–Co1 at 4.19 Å, half of Co1–Co2 at 4.19 Å and half of Co2–Co2 at 4.19 Å) lies 33 meV per Co higher. An order that turns over less often, as with two layers up and two down, or unevenly, as with one spin in four, lies closer to parallel spins, at +18.9 meV per Co in the rougher runs, but isn't counted as the best other state. At least one more order whose period is longer than the shortest in its direction lies closer too, and isn't counted either. The list leaves out further states, from +32 up."], "run_times": {"this_calculation": ["VASP, r²SCAN single point, 12 runs: from 3.2 min (8 atoms, 75 k-points, spin-polarised, light settings) to 39 min (16 atoms, 96 k-points, spin-polarised, light settings) on 4 vCPUs, summing to 2.5 h.", "VASP, r²SCAN single point, 7 runs (spin-polarised): from 5.7 min (8 atoms, 490 k-points) to 2.9 h (32 atoms, 64 k-points, light settings) on 16 vCPUs, summing to 8.4 h.", "The learned potential PET-OMat, finite-difference Hessian to precondition DFT's relaxation, 2 runs: 10 s (8 atoms) and 12 s (16 atoms) on 4 vCPUs (AMD EPYC).", "VASP, r²SCAN relaxation, 2 runs (96 k-points, spin-polarised): 4.1 min (8 atoms, 2 steps) and 3.0 h (16 atoms, 3 steps) on 16 vCPUs (AMD EPYC).", "VASP, r²SCAN single point with band energies (8 atoms, 490 k-points, bands at 184 k-points, spin-polarised): 15 min on 16 vCPUs (AMD EPYC).", "Together these used 198 vCPU-hours."]}}], "notes_on_the_results": {"notes": ["By their coarse meshes of k-points, the list's energies can be several meV off.", "This is the lowest state found from 12 collinear starts. The list's distances and energies, per Co, are from rougher runs with fewer k-points, on the structure relaxed from parallel spins. With the two compared states relaxed and with the full k-points, the best other state of short period (spins opposed in half of the Co1–Co1 pairs at 4.19 Å, half of Co1–Co2 at 4.19 Å and half of Co2–Co2 at 4.19 Å) lies 33 meV per Co higher. An order that turns over less often, as with two layers up and two down, or unevenly, as with one spin in four, lies closer to parallel spins, at +19.0 meV per Co with the full k-points, but isn't counted as the best other state. At least one more order whose period is longer than the shortest in its direction lies closer too, and isn't counted either. The list leaves out further states, from +32 up.", "It is a half-metal, with its gap in the minority spin."]}}